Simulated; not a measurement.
{"material": "amorphous SnO₂", "defect": "Ti in place of Sn", "method": "These results are calculated by density functional theory, in the hybrid HSE06 unless a key names another functional. The film is modelled by 6 periodic cells, with no surface, which were chosen from 8 for a low energy and a wide gap. First the learned potential PET-MAD-S 1.6 quenched them from the melt at about 60 K/ps, with springs to keep hot anions from pairing. r²SCAN then aged each by keeping whichever of over 100 local disturbances lowered it, and r²SCAN+rVV10 relaxed it to zero stress. Plain r²SCAN then relaxed its atoms once more. Each site is a random Sn atom of a cell. The film only relaxes about the defect, and isn't melted or annealed with it, so an impurity that was there during growth may be bonded otherwise. Our plane-wave PAW DFT code relaxed each charge at fixed volume and spin, first in r²SCAN (500 eV) from distorted starts and from the neighbouring charges' structures, and then in HSE06 (450 eV) from the best of those, at the k-point (¼, ¼, ¼), with Γ too for the band edges. Spin–orbit coupling and zero-point motion are left out. Charged cells have Kumagai and Oba's correction, and vertical levels that of Gake et al., both in our own code, with the film's dielectric constants from perturbation theory in r²SCAN, at Γ in one to three of its cells.", "known_error": "In our tests, mostly on vacancies, H and main-group guests in oxides and nitrides, a site's thermodynamic level in HSE06 moved by 0.05 eV in VASP at the same structures (root mean square), by 0.2 in a cell four times as large, and by 0.2 with 60% more starts, which moved a mean of six sites by 0.1. Most hardly moved, and a few by 1 eV or more. Those starts moved HSE06's vertical levels by 0.4 eV, and formation energies in both HSE06 and r²SCAN by 0.2, apart from two sites in Si₃N₄. Where we compared them, HSE06's gaps of such cells lay from about 1.5 eV under measured ones (SiO₂ and AlN) to about 1 over (Nb₂O₅), so whether a level near an edge is in a real film's gap isn't settled.", "check_against_measurements": "In HSE06, eleven vertical levels in amorphous oxides were 0.9 eV from measured absorption, photoemission and detrapping energies (root mean square), which misses our bar of 0.6, though an absorption also has the attraction that these leave out. The error in a change was 1.2 eV, against 2.1 for predicting none. HSE06's thermodynamic levels in two silicate glasses failed against redox potentials in melts: under 80% of pairs were in order, and changes were worse than predicting none. A melt compensates each charge and these cells don't, and the errors follow the defect's charge, by about 1 eV for each unit.", "definitions": "A level is the Fermi level at which two relaxed charges are equal in energy, whatever barrier lies between them. A vertical level keeps the atoms of its first charge, and has no attraction between electron and hole. Each method's edges are its own highest filled and lowest empty levels of the same cell with nothing added. They can be tail states, and they and the film's own traps can lie on the miscoordinated atoms that a fast quench leaves. U is the level at which a charge gains an electron less that at which it loses one. It is given only at sites where every carrier is on or beside the defect, and the spin on the Ti changes in both steps with no bond between anions made or broken, so its mean needn't be the difference of the mean levels. A carrier counts as spread if under about half of it lies in a sphere of 15 atoms' volume. So small a cell can't hold a shallow, hydrogen-like state. A state with no unpaired electron is spin-restricted. Each method has its own state of each charge, which is the lowest that it found, except that one with a spread carrier has to be 0.7 eV lower to count, and one with a carrier trapped elsewhere 0.5 eV. Charges that weren't tried can be lower, as the film itself can trap further carriers. A bond is any contact within 0.45 Å of the covalent radii's sum that no third atom bridges at over 80°. Formation energies have the Fermi level at the method's own valence edge, and exchange atoms with ω-Ti and grey Sn. They leave out what the glass itself gained, where undoing the defect shows a gain. If the Ti held all the change, its formal valence would be the charge plus 4. An atom's spin or share is that in its Voronoi cell.", "charges_tried": ["+1", "0", "−1", "−2"], "site": "4 of 6", "place_angstrom": [3.67, 1.19, 1.41], "bonds_of_the_Sn_that_was_there_in_r2scan": "O at 2.03, O at 2.05, O at 2.06, O at 2.07, O at 2.12, O at 2.19 Å", "the_host_cells_atoms_by_number_of_bonds_in_r2scan": {"O": {"2": 5, "3": 63, "4": 2}, "Sn": {"5": 5, "6": 28, "7": 2}}, "structure_before_relaxing_made_from_the_r2scan_host": {"lattice_angstrom": [[11.402, 0.117, -0.238], [0.113, 10.797, -0.205], [-0.235, -0.208, 10.659]], "positions_angstrom": {"O1": [2.22, 2.74, 1.47], "O2": [10.14, 9.42, 7.21], "O3": [3.36, 10.48, 5.67], "O4": [4.82, 5.14, 2.69], "O5": [4.59, 1.64, 4.82], "O6": [10.45, 1.57, 7.45], "O7": [7.07, 0.49, 0.12], "O8": [5.17, 8.5, 3.96], "O9": [1.44, 6.41, 10.57], "O10": [8.91, 8.32, 10.08], "O11": [3.49, 7.62, 2.02], "O12": [1.9, 9.0, 4.28], "O13": [7.4, 3.14, 1.18], "O14": [3.77, 1.87, 7.65], "O15": [5.37, 4.97, 5.31], "O16": [0.15, 0.41, 1.94], "O17": [3.04, 10.52, -0.05], "O18": [6.83, 8.38, 1.45], "O19": [1.16, 1.47, 4.65], "O20": [9.75, 6.86, 6.24], "O21": [1.24, 2.93, 6.63], "O22": [5.2, -0.11, 2.29], "O23": [4.04, 1.62, 10.19], "O24": [9.22, 9.83, 1.95], "O25": [0.78, 7.86, 6.42], "O26": [7.32, 1.51, 8.49], "O27": [4.08, 4.76, 0.13], "O28": [5.25, 10.15, 8.38], "O29": [9.71, 6.1, 0.91], "O30": [0.21, 1.46, 10.11], "O31": [10.88, 10.2, 4.36], "O32": [9.63, 2.24, 1.26], "O33": [7.23, 6.4, 6.62], "O34": [8.12, 0.89, 6.21], "O35": [3.98, 7.84, 10.3], "O36": [1.44, 0.55, 8.09], "O37": [11.1, 7.4, 3.46], "O38": [4.69, 7.66, 6.62], "O39": [7.44, 8.8, 7.42], "O40": [0.36, 9.16, 9.96], "O41": [5.99, 3.77, 9.64], "O42": [0.21, 4.2, 0.44], "O43": [2.89, 9.01, 8.07], "O44": [4.55, 4.91, 7.85], "O45": [6.12, 10.11, 5.53], "O46": [9.46, 0.08, 9.95], "O47": [8.53, 8.98, 4.76], "O48": [6.99, 6.7, 4.02], "O49": [4.88, 2.65, 2.16], "O50": [3.11, 3.71, 5.02], "O51": [2.17, 5.82, 7.39], "O52": [9.02, 3.25, 9.31], "O53": [7.16, 3.84, 6.95], "O54": [2.89, 0.24, 3.04], "O55": [7.54, 0.88, 3.23], "O56": [1.36, 5.55, 2.45], "O57": [0.16, 5.04, 5.16], "O58": [2.07, 3.61, 9.36], "O59": [10.77, 6.77, 8.64], "O60": [11.27, 3.57, 2.83], "O61": [9.79, 1.86, 4.08], "O62": [2.92, 6.83, 4.86], "O63": [10.98, 4.37, 7.98], "O64": [6.67, 5.95, 1.2], "O65": [8.96, 4.8, 3.41], "O66": [6.96, 3.39, 4.07], "O67": [8.33, 5.88, 9.1], "O68": [6.23, 6.97, 9.26], "O69": [9.41, 3.76, 5.83], "O70": [1.0, 8.77, 1.81], "Sn71": [8.86, 0.12, 4.51], "Sn72": [2.14, 4.84, 0.61], "Sn73": [2.79, 1.8, 5.85], "Sn74": [1.85, 7.33, 3.16], "Sn75": [6.54, 5.22, 8.24], "Sn76": [3.58, 5.39, 6.1], "Sn77": [9.15, 7.83, 8.05], "Sn78": [2.14, 8.26, 10.86], "Sn79": [5.74, 4.19, 1.05], "Sn80": [10.49, 8.4, 5.16], "Sn81": [8.48, 2.84, 2.86], "Sn82": [4.77, 8.16, 8.59], "Sn83": [5.46, 7.08, 2.52], "Sn84": [7.95, 7.13, 0.25], "Sn85": [10.74, 5.54, 2.77], "Sn86": [0.23, 2.34, 1.35], "Sn87": [2.69, 8.52, 6.11], "Sn88": [0.23, 5.89, 7.07], "Sn89": [6.62, 8.07, 5.49], "Sn90": [11.21, 3.16, 4.88], "Sn91": [10.58, 9.77, 0.51], "Sn92": [4.03, 3.37, 9.06], "Sn93": [10.11, 5.09, 9.69], "Sn94": [1.11, 10.56, 3.38], "Sn95": [3.26, 0.17, 8.91], "Sn96": [7.62, 4.99, 5.15], "Sn97": [8.7, 2.59, 7.31], "Sn98": [7.24, 10.33, 1.57], "Sn99": [11.01, -0.07, 8.61], "Sn100": [0.64, 2.56, 8.49], "Sn101": [4.91, 3.5, 4.0], "Sn102": [6.89, 10.73, 7.26], "Sn103": [8.13, 1.72, 10.36], "Sn104": [4.68, 10.48, 4.02], "Ti105": [3.67, 1.19, 1.41]}}, "gap_in_hse06_ev": 2.2, "gap_in_r2scan_ev": 1.12, "levels": [{"charges": "+1/0", "above_valence_edge_in_hse06_ev": 0.83, "below_conduction_edge_in_hse06_ev": 1.36, "above_valence_edge_in_r2scan_ev": 0.11, "notes_on_hse06": ["Here a carrier lies mainly on the film's atoms beyond the defect's first neighbours at charge +1, in a trap that the film has anyway or that the defect made."]}, {"charges": "0/−1", "above_valence_edge_in_hse06_ev": null, "below_conduction_edge_in_hse06_ev": null, "notes_on_hse06": ["Here there is no value, as a carrier is spread over the cell at charge −1."]}, {"charges": "−1/−2", "above_valence_edge_in_hse06_ev": null, "below_conduction_edge_in_hse06_ev": null, "notes_on_hse06": ["Here there is no value, as a carrier is spread over the cell at charge −1 and −2."]}], "states_in_hse06": [{"charge": "+1", "unpaired_electrons": 1, "carriers": "some trapped elsewhere in the film", "lowest_of_the_charges_tried_at_fermi_levels": "below 0.83 eV", "formation_energy_in_r2scan_ev": -4.28, "correction_included_in_hse06_ev": 0.06, "bonds_of_the_added_Ti": "O at 1.88, O at 1.92, O at 2.00, O at 2.00, O at 2.04, O at 2.20 Å", "atoms_with_most_spin": [{"atom": "O9", "spin": 0.89, "from_the_added_atom_angstrom": 5.9, "bonds": "Sn at 2.11, Sn at 2.16 Å"}], "other_minima": [{"uncorrected_energy_over_this_in_hse06_ev": 0.55, "unpaired_electrons": 1, "carriers": "on or beside the defect"}, {"uncorrected_energy_over_this_in_hse06_ev": 0.58, "unpaired_electrons": 1, "carriers": "on or beside the defect"}], "unpaired_electrons_tried_in_either_method": [1], "starts": {"HSE06": 3, "r²SCAN": 14}, "largest_force_ev_per_angstrom": 0.044, "relaxed_positions_of_atoms_that_moved_over_0.15_angstrom": {"O9": [1.62, 6.4, 10.49], "O35": [3.72, 7.62, 10.12], "Sn72": [2.15, 4.68, 0.64], "Sn78": [2.17, 8.45, 10.94]}}, {"charge": "0", "unpaired_electrons": 0, "lowest_of_the_charges_tried_at_fermi_levels": "above 0.83 eV", "formation_energy_in_r2scan_ev": -4.18, "bonds_of_the_added_Ti": "O at 1.78, O at 1.94, O at 1.96, O at 1.99, O at 2.05, O at 2.33 Å", "unpaired_electrons_tried_in_either_method": [0], "starts": {"HSE06": 1, "r²SCAN": 8}, "largest_force_ev_per_angstrom": 0.018, "relaxed_positions_of_atoms_that_moved_over_0.15_angstrom": {"O1": [2.23, 2.41, 1.53], "O9": [1.52, 6.67, 10.38], "O35": [4.06, 8.07, 10.36], "O56": [1.35, 5.66, 2.3], "Sn72": [2.1, 5.13, 0.42], "Sn78": [2.21, 8.44, 10.91]}}, {"charge": "−1", "unpaired_electrons": 1, "carriers": "some spread over the cell", "bonds_of_the_added_Ti": "O at 1.79, O at 1.94, O at 1.96, O at 1.99, O at 2.05, O at 2.30 Å", "atoms_with_most_spin": [{"atom": "Sn96", "spin": 0.03, "from_the_added_atom_angstrom": 6.6, "bonds": "O at 2.03, O at 2.07, O at 2.13, O at 2.18, O at 2.24, O at 2.26, O at 2.28 Å"}], "unpaired_electrons_tried_in_either_method": [1], "starts": {"HSE06": 2, "r²SCAN": 7}, "largest_force_ev_per_angstrom": 0.006, "relaxed_positions_of_atoms_that_moved_over_0.15_angstrom": {"O1": [2.23, 2.42, 1.53], "O9": [1.53, 6.66, 10.38], "O35": [4.06, 8.08, 10.37], "O56": [1.35, 5.65, 2.31], "Sn72": [2.1, 5.13, 0.43], "Sn78": [2.21, 8.44, 10.91]}}, {"charge": "−2", "unpaired_electrons": 0, "carriers": "some spread over the cell", "bonds_of_the_added_Ti": "O at 1.79, O at 1.94, O at 1.96, O at 1.98, O at 2.05, O at 2.28 Å", "other_minima": [{"uncorrected_energy_over_this_in_hse06_ev": 0.49, "unpaired_electrons": 2}, {"uncorrected_energy_over_this_in_hse06_ev": 0.67, "unpaired_electrons": 2}], "unpaired_electrons_tried_in_either_method": [0, 2], "starts": {"HSE06": 4, "r²SCAN": 11}, "largest_force_ev_per_angstrom": 0.02, "relaxed_positions_of_atoms_that_moved_over_0.15_angstrom": {"O1": [2.23, 2.43, 1.54], "O9": [1.55, 6.66, 10.37], "O35": [4.08, 8.1, 10.38], "O56": [1.34, 5.65, 2.31], "Sn72": [2.1, 5.12, 0.43], "Sn78": [2.21, 8.44, 10.92]}}]}